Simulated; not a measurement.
{"formula": "La6CoRh2Au", "space_group": "R3", "property": "electric field gradients and quadrupole couplings", "method": {"name": "r²SCAN", "program": "dft", "known_error": "These runs use's own PAW data, which differ from the ground state's."}, "notes": ["The gradients are for atoms at rest. Vzz is the tensor's principal value of largest size. A coupling is the size of eQVzz/h, for the isotope's tabulated quadrupole moment Q (Stone, IAEA, INDC(NDS)-0833, 2021). A site's number counts its element's sites in the structure's order.", "Spin–orbit coupling is left out, which can move the gradients at and beside Au. In our tests it moved some heavy elements' by next to nothing, and Bi's in Bi₂Se₃ by over half.", "The remaining notes are on the crystal's structure and ground state.", "r²SCAN puts the magnetic metals Cr, Fe and Co too low in energy beside many of their compounds, so one that has been made can seem unstable, most of all where that element is among its competing phases."], "values": {"sites": {"La1": {"Vzz_1e21_V_per_m2": -8.54, "asymmetry": 0.75, "isotope": "139La", "quadrupole_coupling_size_MHz": 42.5, "highest_NQR_line_MHz": 8.57}, "La2": {"Vzz_1e21_V_per_m2": 6.88, "asymmetry": 0.72, "isotope": "139La", "quadrupole_coupling_size_MHz": 34.2, "highest_NQR_line_MHz": 6.93}, "Co": {"Vzz_1e21_V_per_m2": -1.74, "asymmetry": 0.0, "isotope": "59Co", "quadrupole_coupling_size_MHz": 17.7, "highest_NQR_line_MHz": 3.79}, "Rh1": {"Vzz_1e21_V_per_m2": -6.37, "asymmetry": 0.0}, "Rh2": {"Vzz_1e21_V_per_m2": -4.42, "asymmetry": 0.0}, "Au": {"Vzz_1e21_V_per_m2": -16.3, "asymmetry": 0.0, "Vzz_axis": "along c (towards a neighbouring Rh)", "isotope": "197Au", "quadrupole_coupling_size_MHz": 216, "highest_NQR_line_MHz": 108}}}, "structure": {"cell": {"a": 7.183, "c": 19.945}, "sites": [["La", "9b", 0.0022, 0.6518, 0], ["La", "9b", 0.0065, 0.364, 0.1743], ["Co", "3a", 0, 0, 0.5944], ["Rh", "3a", 0, 0, 0.2427], ["Rh", "3a", 0, 0, 0.7499], ["Au", "3a", 0, 0, 0.0925]], "relaxed_in": "r²SCAN", "starting_structure": "a calculated one from the Alexandria database"}, "ground_state": {"method": "r²SCAN", "program": "dft", "energy_above_hull_meV_per_atom": 102, "magnetic_order": "none"}, "notes_on_the_results": {"notes": ["By Löwdin's projections in the DFT code, Au's d orbitals hold 9.57 electrons, and dxy + dx²−y² − (dxz + dyz)/2 − dz² is 0.00, with z along the axis of Vzz. These counts move charge from anions to cations, so they compare only between sites with like neighbours, and to about 0.03 electron. A positive imbalance makes Vzz more positive, but uneven p orbitals, which aren't counted, often outweigh it.", "The gradient at Au is less sure than the known error says. Those of linear gold(I) were 11 to 38% too small, and those of square-planar gold(III) up to 1.9 mm/s off, most of all where the measured one is near zero.", "At La1, La2, Co, Rh1 and Rh2, a coarser mesh of k-points may change the gradient by up to a quarter, or by 0.04 × 10²¹ V/m² where it is small."]}, "run_times": {"this_property": ["r²SCAN single point with electric field gradients (10 atoms, 12×12×12 k-mesh): 2.0 min on 16 vCPUs (Intel Xeon).", "r²SCAN single point with electric field gradients on a coarser k-mesh as a check (10 atoms, 9×9×9 k-mesh): 5.2 min on 4 vCPUs (Intel Xeon).", "r²SCAN single point (10 atoms, 7×7×7 k-mesh): 31 s on 16 vCPUs (AMD EPYC).", "Together these used 61 vCPU-minutes."]}}